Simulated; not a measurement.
{"series": "Knocking Al, kicked with any ligands of its own, off bare Al(111), along the normal, after a modification (4 in the cell, or 4.8 per nm²)", "what_changes": "the modifier, and with it the site", "about": "These values are gathered from the members' own records, and the series may have further members that aren't given here. A pair of members is compared in the methods that have both. The methods disagree on it if two put it in opposite orders, each by more than any stated margin, and it's otherwise too close to tell if one is within that margin. Signs are counted likewise. A percentage is null where the mean size is within the margin. Agreement between methods doesn't show that they're right.", "quantities": [{"quantity": "the least kick that takes it off, in eV", "methods_and_checks": ["Molecular dynamics in r²SCAN in VASP, on few k-points, with each threshold found to within 3%. Where surfaces are compared, each has one site, chosen for its few bonds to the host, and beside a foreign atom if any is. It needn't be the easiest site. A group's atoms all get the same velocity, and the threshold for a recoil of just one of them could be quite different. A sample was searched again in other functionals. Three thresholds in r²SCAN were checked against electron-beam damage. A threshold's largest part is the energy to free an atom, which was checked by 24 elements' cohesive energies, without zero-point or spin–orbit terms. In r²SCAN those are a mean of 0.36 eV (6%) off, and the differences between elements 0.51 eV (25%), of which 94% have the right sign. The three thresholds meet the marks that were set beforehand, but those differences miss theirs, of 20%, so a comparison between elemental solids is rough."], "members": [{"member": "added Br: AlBr₂ from atom 57, with 2 bonds to Al and Br", "note": "AlBr₃ leaves.", "r²SCAN": 4.64}, {"member": "added Cl: AlCl from atom 60, with 3 bonds to Cl", "note": "AlCl₃ leaves. A weaker kick tears the group apart, so this doesn't show how strongly its leading atom is held. Its own record lists doubts.", "r²SCAN": 6.57}, {"member": "added F: AlF from atom 48, with 3 bonds to F", "r²SCAN": 9.44}, {"member": "added H: AlH from atom 51, with 5 bonds to Al and H", "note": "AlH₃ leaves.", "r²SCAN": 1.69}, {"member": "added O: Al from atom 51, with 10 bonds to Al and O", "r²SCAN": 6.58}]}, {"quantity": "the frozen removal energy, in eV", "methods_and_checks": ["In VASP, on few k-points. The energy to take the kicked atoms far away with every atom frozen, theirs and the slab's, as single points on the r²SCAN structure. The slab and the free atoms are each neutral, and each the lowest that a few starting spins led to. The other methods start from r²SCAN's electronic states, and only rVV10 has long-range dispersion. Nothing relaxes, so it's more than a desorption energy. It can't be measured."], "members": [{"member": "added Br: AlBr₂ from atom 57, with 2 bonds to Al and Br", "r²SCAN": 2.51, "r²SCAN+rVV10": 2.85, "PBEsol": 2.69, "RPBE": 1.85}, {"member": "added Cl: AlCl from atom 60, with 3 bonds to Cl", "note": "Its own record lists doubts.", "r²SCAN": 5.77, "r²SCAN+rVV10": 5.91, "PBEsol": 5.52, "RPBE": 4.72}, {"member": "added F: AlF from atom 48, with 3 bonds to F", "r²SCAN": 6.84, "r²SCAN+rVV10": 6.99, "PBEsol": 6.38, "RPBE": 5.45}, {"member": "added H: AlH from atom 51, with 5 bonds to Al and H", "r²SCAN": 3.84, "r²SCAN+rVV10": 3.97, "PBEsol": 3.78, "RPBE": 3.21}, {"member": "added O: Al from atom 51, with 10 bonds to Al and O", "r²SCAN": 6.22, "r²SCAN+rVV10": 6.4, "PBEsol": 6.24, "RPBE": 5.17}], "agreement": {"margin": 0.1, "all methods": {"on_each_member's_sign": {"agree": 5, "disagree": 0}, "on_each_pair's_order": {"agree": 10, "disagree": 0}}, "r²SCAN+rVV10 against r²SCAN": {"on_each_member's_sign": {"agree": 5, "disagree": 0}, "on_each_pair's_order": {"agree": 10, "disagree": 0}, "mean_difference": 0.188, "mean_absolute_difference_as_percent_of_the_mean_size": 3.7, "mean_absolute_difference_in_changes_between_members_as_percent_of_their_mean_size": 4.2}, "PBEsol against r²SCAN": {"on_each_member's_sign": {"agree": 5, "disagree": 0}, "on_each_pair's_order": {"agree": 10, "disagree": 0}, "mean_difference": -0.114, "mean_absolute_difference_as_percent_of_the_mean_size": 3.9, "mean_absolute_difference_in_changes_between_members_as_percent_of_their_mean_size": 14.0}, "RPBE against r²SCAN": {"on_each_member's_sign": {"agree": 5, "disagree": 0}, "on_each_pair's_order": {"agree": 10, "disagree": 0}, "mean_difference": -0.956, "mean_absolute_difference_as_percent_of_the_mean_size": 19.0, "mean_absolute_difference_in_changes_between_members_as_percent_of_their_mean_size": 17.3}}}]}